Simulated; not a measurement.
{"material": "amorphous Si₆₀P₂₄B₁₆ oxide", "family": "silicate glasses and oxynitrides", "design": {"base": "Si", "second": "P", "second_percent": 24, "third": "B", "third_percent": 16, "fourth": null, "fourth_percent": 0, "nitrogen": 0}, "nominal_atomic_percent": {"B": 5.26, "O": 67.11, "P": 7.89, "Si": 19.74}, "method": "One cell of this glass, which learned potentials quenched from the melt and DFT then relaxed. One cell's values scatter about the glass's. Springs kept the hot anions from pairing. So fast a quench leaves more disorder than a real glass has, and the composition may really crystallise or unmix. VASP then calculated the cells in r²SCAN+rVV10 at one k-point, without spin. A cell counts as relaxed if no force is over 0.15 eV/Å. A learned potential proposes how the ions follow a strain or a field, and directions in which it slides are pinned. That can leave one cell's modulus a fifth too high. The moduli are Voigt's averages, an upper bound. Neighbours are counted within 1.32 times the cation's usual distance to its three nearest anions, and their means are over the cations. The mean bond length averages each kind of bond's median. The formation energy is from the elements' crystals and molecules, whose runs had their own cutoff and k-meshes, with no correction. The electrons' responses are plain r²SCAN's. The spectrum is of independent electrons on a finer mesh, with the empty bands raised by HSE06's shift. Tauc's line is fitted where α is 30,000 to 200,000 per cm, and no gap is given where it ends well below the cells' lowest transitions. The index is at 633 nm, from ε∞ in a finite field, with that spectrum's dispersion.", "check_against_measurements": {"summary": "Against measurements on dense films and bulk glasses of oxides and oxynitrides, this method's mean error, and its root-mean-square error in a change, were: density 1% low and 5% (45 cases); Young's modulus 18% low and 21% (29 cases); index 1% high and 3% (34 cases); dielectric constant κ 3% low and 37% (76 cases); Tauc gap 13% low and 23% (31 cases, and 1 with no value). Over amorphous materials of all sorts, they were 1% high and 2% for 50 bond lengths, and 1% high and 13% for 53 coordination numbers. No formation energy or thermal conductivity was compared.", "properties": {"density": {"bar": "met", "least_change_taken_as_resolved": "12%"}, "Young's modulus": {"bar": "missed, with an error in a change of 21% (23% among films), against a bar of 11% and 64% for predicting no change", "least_change_taken_as_resolved": "26%"}, "refractive index": {"bar": "missed, with an error in a change of 4.1% among films, against a bar of 3.5% and 19% for predicting no change", "least_change_taken_as_resolved": "7%"}, "dielectric constant κ": {"bar": "missed, with an error in a change of 37% (45% among films), against a bar of 15% and 90% for predicting no change", "least_change_taken_as_resolved": "57%"}, "Tauc gap": {"bar": "missed, with an error in a change of 23%, against a bar of 9% and 39% for predicting no change", "least_change_taken_as_resolved": "26%"}, "mean bond length": {"bar": "missed, with an error in a change of 2.7% among films, against a bar of 2% and 22% for predicting no change", "least_change_taken_as_resolved": "4%"}, "mean coordination number": {"bar": "missed, with an error in a change of 13% (15% among films), against a bar of 10% and 69% for predicting no change", "least_change_taken_as_resolved": "17%"}}}, "atoms_in_the_cell": {"B": 6, "O": 69, "P": 8, "Si": 20}, "density_g_per_cm3": 2.364, "youngs_modulus_gpa": 56.619, "mean_coordination": 3.853, "mean_bond_length_angstrom": 1.573, "formation_energy_ev_per_atom": -2.707, "bulk_modulus_gpa": 29.387, "shear_modulus_gpa": 24.014, "failures": [], "structure_from_the_learned_potential": {"cubic_cell_side_angstrom": 11.183, "positions_angstrom": {"B": [[3.908, 8.522, 0.78], [6.741, 5.18, 11.006], [5.594, 9.329, 4.528], [3.283, 5.962, 7.495], [6.002, 4.373, 5.451], [4.548, 10.137, 2.457]], "O": [[2.916, 6.756, 6.42], [10.96, 10.198, 1.828], [9.209, 3.356, 10.667], [8.292, 2.855, 3.922], [1.328, 3.028, 9.508], [2.768, 9.143, 5.26], [5.177, 10.276, 3.674], [6.726, 5.917, 8.76], [5.857, 8.416, 9.262], [8.812, 10.113, 9.492], [1.207, 3.453, 0.793], [9.898, 0.84, 3.376], [6.064, 4.546, 6.818], [4.947, 2.189, 0.427], [8.606, 9.949, 0.956], [6.24, 7.489, 6.85], [6.499, 10.515, 10.682], [8.232, 5.838, 6.783], [1.252, 1.108, 2.732], [3.667, 2.265, 2.798], [4.188, 6.536, 8.371], [5.572, 0.823, 6.795], [0.95, 9.684, 9.066], [10.366, 5.138, 0.73], [6.182, 9.813, 5.711], [5.665, 1.919, 9.177], [5.881, 6.176, 0.307], [7.829, 10.914, 7.151], [7.467, 6.788, 2.928], [3.745, 3.583, 9.523], [3.642, 7.183, 0.559], [0.464, 4.944, 5.381], [8.008, 3.715, 8.197], [6.212, 1.742, 2.682], [10.623, 2.574, 5.2], [0.619, 10.386, 4.347], [5.903, 3.118, 4.942], [8.555, 8.39, 7.618], [6.044, 5.466, 4.667], [8.071, 5.47, 0.013], [2.871, 0.565, 4.697], [7.2, 0.793, 4.97], [4.065, 8.917, 2.077], [8.309, 7.875, 5.111], [0.834, 8.394, 6.846], [10.371, 10.213, 7.282], [4.607, 10.727, 8.784], [2.795, 4.734, 7.6], [1.507, 10.795, 6.807], [10.986, 1.674, 10.981], [1.159, 7.256, 4.471], [3.359, 1.813, 7.822], [10.445, 3.302, 2.605], [8.573, 1.074, 10.977], [5.568, 8.014, 4.304], [9.929, 5.53, 9.427], [9.96, 6.274, 3.816], [1.907, 3.014, 4.506], [9.716, 1.605, 8.754], [6.289, 4.021, 10.546], [9.325, 8.714, 2.918], [10.293, 8.045, 0.628], [4.435, 0.028, 1.683], [2.314, 1.312, 11.146], [4.846, 6.257, 2.528], [3.852, 4.667, 0.848], [0.913, 5.297, 2.713], [1.305, 2.952, 7.103], [4.095, 9.351, 10.929]], "P": [[1.3, 2.318, 10.877], [9.853, 9.131, 1.48], [9.452, 4.94, 10.661], [7.345, 4.897, 7.703], [0.663, 9.761, 7.648], [4.489, 5.955, 1.027], [6.687, 0.012, 6.173], [9.639, 1.927, 10.167]], "Si": [[0.163, 4.283, 1.706], [5.258, 9.779, 9.913], [9.845, 2.414, 3.801], [2.425, 1.767, 3.664], [4.708, 1.067, 8.222], [4.795, 1.599, 1.865], [0.344, 5.913, 4.103], [7.841, 7.416, 6.57], [0.805, 3.367, 5.669], [2.54, 3.226, 8.307], [0.083, 0.038, 3.061], [5.991, 6.64, 3.583], [8.094, 10.71, 10.793], [1.96, 10.554, 5.253], [8.926, 9.915, 7.924], [5.665, 7.128, 8.326], [6.862, 2.161, 4.072], [1.94, 7.821, 5.762], [8.805, 7.363, 3.659], [5.046, 3.017, 10.238]]}}, "structure_relaxed_by_dft": {"cubic_cell_side_angstrom": 11.159, "positions_angstrom": {"B": [[3.883, 8.477, 0.781], [6.727, 5.161, 10.988], [5.575, 9.267, 4.526], [3.299, 5.947, 7.464], [5.978, 4.323, 5.459], [4.5, 10.095, 2.471]], "O": [[2.933, 6.74, 6.383], [10.909, 10.184, 1.824], [9.255, 3.375, 10.618], [8.24, 2.862, 3.903], [1.344, 3.016, 9.5], [2.78, 9.144, 5.236], [5.165, 10.221, 3.67], [6.723, 5.897, 8.763], [5.864, 8.411, 9.248], [8.78, 10.1, 9.473], [1.195, 3.444, 0.794], [9.852, 0.858, 3.352], [6.062, 4.52, 6.825], [4.965, 2.139, 0.408], [8.574, 9.958, 0.952], [6.251, 7.46, 6.846], [6.465, 10.524, 10.666], [8.224, 5.795, 6.78], [1.227, 1.132, 2.714], [3.635, 2.304, 2.76], [4.188, 6.535, 8.351], [5.573, 0.779, 6.769], [1.015, 9.796, 9.068], [10.364, 5.157, 0.714], [6.181, 9.756, 5.701], [5.674, 1.902, 9.131], [5.854, 6.154, 0.299], [7.83, 10.863, 7.12], [7.428, 6.754, 2.92], [3.748, 3.559, 9.499], [3.618, 7.134, 0.55], [0.441, 4.95, 5.37], [7.987, 3.694, 8.226], [6.166, 1.704, 2.687], [10.573, 2.583, 5.188], [0.609, 10.383, 4.333], [5.872, 3.057, 4.972], [8.583, 8.351, 7.609], [6.011, 5.401, 4.655], [8.057, 5.445, 0.041], [2.878, 0.577, 4.645], [7.198, 0.753, 4.943], [4.024, 8.87, 2.082], [8.298, 7.837, 5.1], [0.907, 8.421, 6.896], [10.381, 10.196, 7.283], [4.578, 10.7, 8.761], [2.834, 4.708, 7.553], [1.521, 10.824, 6.773], [10.979, 1.659, 10.95], [1.128, 7.277, 4.495], [3.364, 1.815, 7.765], [10.408, 3.331, 2.6], [8.56, 1.107, 10.931], [5.528, 7.951, 4.317], [9.871, 5.584, 9.403], [9.937, 6.263, 3.765], [1.884, 3.021, 4.508], [9.731, 1.604, 8.721], [6.289, 3.995, 10.527], [9.26, 8.711, 2.904], [10.238, 8.032, 0.637], [4.354, 0.02, 1.712], [2.328, 1.314, 11.15], [4.819, 6.208, 2.516], [3.851, 4.619, 0.832], [0.937, 5.307, 2.709], [1.278, 2.963, 7.1], [4.082, 9.309, 10.907]], "P": [[1.309, 2.308, 10.865], [9.802, 9.126, 1.479], [9.438, 4.964, 10.635], [7.336, 4.869, 7.708], [0.709, 9.805, 7.655], [4.467, 5.915, 1.02], [6.687, 11.135, 6.148], [9.643, 1.937, 10.127]], "Si": [[0.169, 4.301, 1.703], [5.236, 9.765, 9.897], [9.797, 2.431, 3.785], [2.407, 1.792, 3.639], [4.702, 1.056, 8.181], [4.754, 1.585, 1.854], [0.342, 5.925, 4.094], [7.853, 7.382, 6.567], [0.775, 3.375, 5.667], [2.539, 3.215, 8.276], [0.064, 0.055, 3.047], [5.956, 6.586, 3.586], [8.063, 10.717, 10.765], [1.964, 10.553, 5.223], [8.933, 9.886, 7.91], [5.67, 7.115, 8.322], [6.829, 2.129, 4.068], [1.955, 7.828, 5.766], [8.769, 7.341, 3.634], [5.052, 2.99, 10.209]]}}, "run_times": ["melt and quench on the learned potential PET-MAD-S 1.6 (with VASP's single points, to correct its pressure), 6 runs (98 to 103 atoms): 7,627 to 9,735 s each on 4 vCPUs (AMD EPYC).", "r²SCAN+rVV10 relaxation in VASP, 6 runs (98 to 103 atoms): 342 to 2,106 s each on 16 vCPUs (AMD EPYC, Intel Xeon).", "r²SCAN response to a field in VASP, 4 runs (98 to 103 atoms): 1,059 to 1,806 s each on 16 vCPUs (AMD EPYC, Intel Xeon).", "r²SCAN+rVV10 force constants in VASP, 4 runs (98 to 103 atoms): 525 to 1,599 s each on 16 vCPUs (AMD EPYC).", "r²SCAN+rVV10 elastic constants in VASP, 6 runs (98 to 103 atoms): 877 to 1,581 s each on 16 vCPUs (AMD EPYC).", "HSE06 levels in VASP, 4 runs (98 to 103 atoms): 160 to 196 s each on 16 vCPUs (AMD EPYC).", "r²SCAN optical spectrum in VASP, 4 runs (98 to 103 atoms): 563 to 1,007 s each on 16 vCPUs (AMD EPYC).", "r²SCAN response to a field in VASP (again, by damped steps, as the Born charges had missed their sum rule), 2 runs (103 atoms): 2,001 to 2,424 s each on 16 vCPUs (AMD EPYC)."]}